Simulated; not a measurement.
{"formula": "SrMnAsF", "space_group": "P4/nmm", "property": "surface energy and band edges", "of": {"face": "(1 1 4)", "termination": "As, with Sr at 0.10 Å beneath it as cut"}, "method": {"name": "r²SCAN on a slab, with HSE06 for the band edges that are marked so", "program": "dft", "known_error": "Magnets with a gap are untested, and on ten faces of other crystals ionisation energies were on average 0.8 eV too low in r²SCAN and 0.4 eV off in HSE06, and up to 1.7 and 1.1 too low."}, "notes": ["The slab was started in the crystal's magnetic order, and no other was tried at the face.", "The moments are sizes, for each element's outermost atoms, however deep those lie. Each is within a sphere whose radius is about 0.4 of its atom's shortest bond, so a change in that bond at the face changes the value by that alone.", "The cut breaks 9.3 Sr–As (3.36 Å), 4.6 Mn–As (2.55 Å) and 4.6 Sr–F (2.48 Å) bonds per nm², besides 2.3 Mn–Mn (2.92 Å) contacts, for the two new faces together.", "The slab's atoms weren't shaken in DFT, so any distortion that orders the orbitals at the face may have been missed. In our tests with a U on six faces whose ions have a choice of orbitals, shaking lowered two surface energies, by 12 and 23%.", "The slab is bare and stoichiometric. A learned potential (PET-OMat) chose its cut and starting positions, from which r²SCAN relaxed it, with its middle held. A reconstruction may have been missed.", "The remaining notes are on the crystal's structure and ground state.", "r²SCAN can choose the wrong magnetic order, or give one to a crystal that really has none."], "caution": "Some of these results are doubtful; see the notes after them.", "structure": {"origin_choice": 2, "cell": {"a": 4.129, "c": 9.104}, "sites": [["Sr", "2c", 0.25, 0.25, 0.3485], ["Mn", "2a", 0.75, 0.25, 0], ["As", "2c", 0.25, 0.25, 0.835], ["F", "2b", 0.75, 0.25, 0.5]], "relaxed_in": "r²SCAN", "starting_structure": "a calculated one from the Open Quantum Materials Database", "slab": {"atoms": 72, "thickness_A": 16.2, "surface_cell": {"a": 5.84, "b": 14.81, "gamma": 90.0}}}, "values": {"surface_energy_J_per_m2": 0.84, "ionisation_energy_eV": 3.56, "electron_affinity_eV": 2.48, "ionisation_energy_hse06_eV": 3.99, "electron_affinity_hse06_eV": 2.13, "gap_at_face_eV": 1.09, "tensile_surface_stress_averaged_over_directions_N_per_m": 0.7, "outer_atoms_move_out_from_slab_middle_A": {"As": 0.01}, "moment_within_spheres_of_topmost_atoms_μB": {"Mn": 4.0}, "their_moment_within_spheres_in_the_crystal_μB": {"Mn": 3.93}}, "ground_state": {"method": "r²SCAN", "program": "dft", "energy_above_hull_meV_per_atom": 0, "magnetic_order": "antiferromagnetic"}, "notes_on_the_results": {"notes": ["Those differ slightly, which adds to the error of any difference between the runs, and can by itself fail a check.", "The remaining notes are on the crystal's structure and ground state.", "Without a U, the gap in r²SCAN of a compound with moments on an open d shell can be several times too narrow."]}, "run_times": {"this_property": ["The learned potential PET-OMat, first guess at the structure, which DFT may not use (8 atoms): 10 s on 4 vCPUs (AMD EPYC).", "The learned potential PET-OMat, screening and relaxations of candidate slabs, 4 runs (at most 96 atoms): from 35 s (1 face) to 1.7 min (13 faces) on 16 vCPUs (AMD EPYC), summing to 3.8 min.", "r²SCAN relaxation in a fixed cell, 6 runs (spin-polarised, cell with vacuum): from 38 s (24 atoms, 8 k-points, 6 steps) to 3.8 min (72 atoms, 6 k-points, 5 steps) on 16 vCPUs, summing to 8.5 min.", "r²SCAN single point, 12 runs (spin-polarised): from 16 s (8 atoms, 1,568 k-points) to 6.3 min (24 atoms, 196 k-points, cell with vacuum) on 16 vCPUs, summing to 16 min.", "r²SCAN single point, 7 runs (spin-polarised): from 15 s (8 atoms, 75 k-points) to 81 s (24 atoms, 6 k-points, cell with vacuum) on 4 vCPUs (Intel Xeon), summing to 4.0 min.", "r²SCAN single point with band energies, 3 runs (spin-polarised, cell with vacuum): from 83 s (40 atoms, 15 k-points, bands at 21 k-points) to 7.0 min (72 atoms, 8 k-points, bands at 18 k-points) on 16 vCPUs, summing to 13 min.", "r²SCAN single point with band energies (8 atoms, 75 k-points, bands at 1 k-point, spin-polarised): 13 s on 4 vCPUs (Intel Xeon).", "HSE06 single point with band energies (8 atoms, 75 k-points, bands at 1 k-point, spin-polarised): 13 s on 16 vCPUs (AMD EPYC).", "HSE06 single point, 3 runs (spin-polarised, cell with vacuum): from 1.9 min (24 atoms, 6 k-points) to 4.3 min (48 atoms, 3 k-points) on 16 vCPUs, summing to 8.7 min.", "r²SCAN single point, 2 runs (48 atoms, spin-polarised, cell with vacuum): 4.2 min (16 k-points) and 19 min (100 k-points) on 16 vCPUs.", "Together these used 20 vCPU-hours.", "These runs were for 5 cuts of its faces together."]}}